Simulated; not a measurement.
{"formula": "MgHgBr4", "space_group": "R-3m", "property": "Bader charges", "method": {"name": "r²SCAN+rVV10, with Bader's analysis of the density", "program": "our DFT code", "known_error": "In our tests on over 100 crystals, our DFT code's and VASP's mean charges of an element differed by 0.01 e in the median, and by about 0.3 e at most, in perchlorates, where our DFT code's match a calculation with all the electrons."}, "notes": ["Sites are numbered by element in the order of the structure's list, and are given only where an element's atoms differ by 0.05 e or more.", "A Bader charge is not an oxidation state: in a salt it's usually smaller, and in an alloy it also counts how the atoms share the space.", "Our own script averages the atoms' charges, and gives any maximum of the density on a bond between two like atoms of a non-metal or metalloid to those atoms.", "The values leave out spin–orbit coupling.", "The remaining notes are on the crystal's structure and ground state.", "The gap of a halide in r²SCAN+rVV10 is typically 25 to 35% too narrow, by our tests.", "With spin–orbit coupling a gap in r²SCAN+rVV10 is usually too narrow, so it needn't be nearer the real one than the gap without."], "values": {"mean_charges_e": {"Mg": 1.71, "Hg": 0.76, "Br": -0.62}, "charges_of_unlike_sites_e": {"Br1": -0.38, "Br2": -0.86}, "mean_basin_volumes_Å3": {"Mg": 6.0, "Hg": 20.3, "Br": 35.4}}, "structure": {"cell": {"a": 3.924, "c": 37.882}, "sites": [["Mg", "3a", 0, 0, 0], ["Hg", "3b", 0, 0, 0.5], ["Br", "6c", 0, 0, 0.123], ["Br", "6c", 0, 0, 0.2947]], "relaxed_in": "r²SCAN+rVV10", "starting_structure": "a calculated one, made by putting other elements into a structure from the Materials Project or the Crystallography Open Database and relaxing it with the learned potential PET-OMat"}, "ground_state": {"method": "r²SCAN+rVV10", "program": "our DFT code", "energy_above_hull_meV_per_atom": 18, "magnetic_order": "none"}, "run_times": {"this_property": ["Our DFT code, r²SCAN+rVV10 single point with Bader charges (6 atoms, 256 k-points): 22 s on 4 vCPUs (Intel Xeon)."]}}